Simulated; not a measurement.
{"series": "Planar faults in zinc-blende BP", "what_changes": "the fault or slip", "about": "These values are gathered from the members' own records, and the series may have further members that aren't given here. A pair of members is compared in the methods that have both. The methods disagree on it if two put it in opposite orders, each by more than any stated margin, and it's otherwise too close to tell if one is within that margin. Signs are counted likewise. A percentage is null where the mean size is within the margin. Agreement between methods doesn't show that they're right.", "quantities": [{"quantity": "the fault's energy, in mJ/m²", "methods_and_checks": [{"for": ["antiphase boundary on (1 1 0)", "antiphase boundary on (1 1 2)", "shifted antiphase boundary on (1 1 0)"], "about": "r²SCAN relaxed a member in the DFT code, with plane waves and PAW, and any other functional is a single point on that structure, scaled to its own volume but for HSE06 and TASK. Boundaries of this sort haven't been checked against measurements."}, {"for": ["coherent twin boundary on (1 1 1)", "extrinsic stacking fault on (1 1 1)", "inclusion of four hexagonally stacked layers on (1 1 1)", "intrinsic stacking fault on (1 1 1)", "twin lamella three spacings thick on (1 1 1)"], "about": "r²SCAN relaxed a member in the DFT code, with plane waves and PAW, and any other functional is a single point on that structure, scaled to its own volume but for HSE06 and TASK. Against measured intrinsic, I2 and single Shockley faults in 20 semiconductors, the median error was 10% (6 mJ/m²) in r²SCAN, 11% in HSE06, 18% in PBEsol and 29% in LDA. r²SCAN missed by a factor of 1.7 to 4.6 in ZnO, where it was low, and in GaN, InN, BeO, ZnS and ZnSe, where it was high. Other stackings' energies weren't checked."}], "members": [{"member": "antiphase boundary on (1 1 0)", "r2SCAN": 567.0, "HSE06": 581.0, "PBEsol": 533.0, "LDA": 550.0}, {"member": "antiphase boundary on (1 1 2)", "note": "In r²SCAN the cell's two band edges lie on different boundaries, so its narrowing of the gap is only an upper limit for either.", "r2SCAN": 1032.0, "HSE06": 1060.0, "PBEsol": 968.0, "LDA": 999.0}, {"member": "coherent twin boundary on (1 1 1)", "r2SCAN": 18.9, "HSE06": 20.8, "PBEsol": -1.1, "LDA": -0.6}, {"member": "extrinsic stacking fault on (1 1 1)", "r2SCAN": 44.9, "HSE06": 47.5, "PBEsol": 6.2, "LDA": 7.3}, {"member": "inclusion of four hexagonally stacked layers on (1 1 1)", "r2SCAN": 182.0, "HSE06": 179.0, "PBEsol": 117.0, "LDA": 122.0}, {"member": "intrinsic stacking fault on (1 1 1)", "r2SCAN": 75.8, "HSE06": 75.7, "PBEsol": 41.0, "LDA": 43.3}, {"member": "shifted antiphase boundary on (1 1 0)", "r2SCAN": 1844.0, "HSE06": 1828.0, "PBEsol": 1773.0, "LDA": 1856.0}, {"member": "twin lamella three spacings thick on (1 1 1)", "r2SCAN": 39.2, "HSE06": 42.8, "PBEsol": -0.5, "LDA": 0.5}], "agreement": {"margin": 2.0, "all methods": {"on_each_member's_sign": {"agree": 6, "disagree": 0, "too_close_to_tell": 2}, "on_each_pair's_order": {"agree": 27, "disagree": 0, "too_close_to_tell": 1}}, "HSE06 against r2SCAN": {"on_each_member's_sign": {"agree": 8, "disagree": 0}, "on_each_pair's_order": {"agree": 28, "disagree": 0}, "mean_difference": 3.88, "mean_absolute_difference_as_percent_of_the_mean_size": 1.8, "mean_absolute_difference_in_changes_between_members_as_percent_of_their_mean_size": 2.1}, "PBEsol against r2SCAN": {"on_each_member's_sign": {"agree": 6, "disagree": 0, "too_close_to_tell": 2}, "on_each_pair's_order": {"agree": 27, "disagree": 0, "too_close_to_tell": 1}, "mean_difference": -45.9, "mean_absolute_difference_as_percent_of_the_mean_size": 9.7, "mean_absolute_difference_in_changes_between_members_as_percent_of_their_mean_size": 3.1}, "LDA against r2SCAN": {"on_each_member's_sign": {"agree": 6, "disagree": 0, "too_close_to_tell": 2}, "on_each_pair's_order": {"agree": 27, "disagree": 0, "too_close_to_tell": 1}, "mean_difference": -28.3, "mean_absolute_difference_as_percent_of_the_mean_size": 6.6, "mean_absolute_difference_in_changes_between_members_as_percent_of_their_mean_size": 3.4}}}, {"quantity": "the narrowing of the gap in the repeated cell, in eV", "methods_and_checks": ["Repeating the fault confines an edge that it doesn't bind, which lessens a narrowing or makes it negative. A lone fault has no such part. r²SCAN relaxed a member in the DFT code, with plane waves and PAW, and any other functional is a single point on that structure, scaled to its own volume but for HSE06 and TASK. Against 12 measured falls of an exciton's energy at stacking faults, HSE06's narrowing had a median error of 23% (0.03 eV). It was within 15% for six of seven faults in 4H-SiC and 78% too large for the (4,1) fault, and 31 to 52% too small in GaN, ZnO and GaAs. Other boundaries' levels weren't checked. Cells half as long again moved five narrowings by 0.02 eV (14%) on average, and more than doubled 3C-SiC's, which is polar."], "members": [{"member": "antiphase boundary on (1 1 0)", "HSE06": 0.17, "r2SCAN": 0.165, "TASK": 0.169}, {"member": "antiphase boundary on (1 1 2)", "note": "In r²SCAN the cell's two band edges lie on different boundaries, so its narrowing of the gap is only an upper limit for either.", "HSE06": 0.581, "r2SCAN": 0.566, "TASK": 0.555}, {"member": "coherent twin boundary on (1 1 1)", "HSE06": -0.032, "r2SCAN": -0.032, "TASK": -0.036}, {"member": "extrinsic stacking fault on (1 1 1)", "HSE06": 0.01, "r2SCAN": 0.008, "TASK": 0.007}, {"member": "inclusion of four hexagonally stacked layers on (1 1 1)", "HSE06": 0.108, "r2SCAN": 0.1, "TASK": 0.104}, {"member": "intrinsic stacking fault on (1 1 1)", "HSE06": 0.025, "r2SCAN": 0.022, "TASK": 0.021}, {"member": "shifted antiphase boundary on (1 1 0)", "HSE06": 0.168, "r2SCAN": 0.175, "TASK": 0.204}, {"member": "twin lamella three spacings thick on (1 1 1)", "HSE06": 0.006, "r2SCAN": 0.004, "TASK": 0.003}], "agreement": {"margin": 0.01, "all methods": {"on_each_member's_sign": {"agree": 6, "disagree": 0, "too_close_to_tell": 2}, "on_each_pair's_order": {"agree": 26, "disagree": 0, "too_close_to_tell": 2}}, "r2SCAN against HSE06": {"on_each_member's_sign": {"agree": 6, "disagree": 0, "too_close_to_tell": 2}, "on_each_pair's_order": {"agree": 26, "disagree": 0, "too_close_to_tell": 2}, "mean_difference": -0.0035, "mean_absolute_difference_as_percent_of_the_mean_size": 3.8, "mean_absolute_difference_in_changes_between_members_as_percent_of_their_mean_size": 3.6}, "TASK against HSE06": {"on_each_member's_sign": {"agree": 6, "disagree": 0, "too_close_to_tell": 2}, "on_each_pair's_order": {"agree": 26, "disagree": 0, "too_close_to_tell": 2}, "mean_difference": -0.00112, "mean_absolute_difference_as_percent_of_the_mean_size": 7.4, "mean_absolute_difference_in_changes_between_members_as_percent_of_their_mean_size": 8.0}}}]}